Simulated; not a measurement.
{"formula": "BaAu2SiSe3S", "space_group": "P1", "property": "second-order optical susceptibility", "method": {"name": "r²SCAN perturbation theory to third order, for the electrons at low frequency with the ions held, on the structure from r²SCAN+rVV10", "program": "The DFT code, with our own scripts for the figures over directions", "known_error": "In our tests on CdTe, ZnGeP₂, GaAs and ZnO, whose gaps in r²SCAN are under 1.5 eV, the largest entries were 1.2, 1.2, 1.35 and 3.2 times those measured with infrared light (ZnO's by Zu et al., arXiv:2304.14532), and a smaller entry was far rougher."}, "notes": ["The response has local fields but no excitons, and keeps r²SCAN's own gap, which is about 1.0 eV on its k-mesh, though a mesh can miss the band edges.", "d is half of χ⁽²⁾, in Voigt's notation with x along a and y in the plane of a and b. Symmetry, and Kleinman's at low frequency, gives the entries that aren't listed, and all change sign in the inverted crystal.", "A powder's d is Kurtz and Perry's root mean square over orientations, which ignores phase matching. The largest d is a size, without its sign.", "The values leave out spin–orbit coupling."], "caution": "The crystal's structure or ground state is in some doubt; see the notes after the results.", "values": {"powder_d_pm_per_V": 9.72, "largest_d_with_pump_and_harmonic_polarised_alike_pm_per_V": 16.6, "light_polarised_for_that_d": "at θ = 85° from z and φ = 49° from x", "d_pm_per_V": {"d12": 11.4, "d13": -9.73, "d16": 3.92, "d32": 3.79, "d33": -2.44, "d23": 1.57, "d22": -1.45, "d11": 1.15, "d31": 0.08, "d14": 0.02}, "refractive_indices_for_light_polarised": {"at θ = 30° from z and φ = 86° from x": 2.438, "at θ = 60° from z and φ = −84° from x": 2.541, "at θ = 86° from z and φ = −177° from x": 2.719}, "miller_ratio_pm_per_V": 0.055}, "structure": {"cell": {"a": 6.518, "b": 6.527, "c": 6.517, "alpha": 74.21, "beta": 60.23, "gamma": 60.78}, "sites": [["Ba", "1a", 0, 0, 0], ["Au", "1a", 0.1731, 0.3166, 0.3244], ["Au", "1a", 0.8344, 0.6671, 0.6837], ["Si", "1a", 0.4877, 0.5002, 0.5113], ["Se", "1a", 0.4648, 0.5118, 0.1677], ["Se", "1a", 0.5375, 0.8301, 0.4942], ["Se", "1a", 0.8411, 0.1634, 0.5232], ["S", "1a", 0.1521, 0.4924, 0.8264]], "relaxed_in": "r²SCAN+rVV10", "starting_structure": "a calculated one from the Open Quantum Materials Database"}, "ground_state": {"method": "r²SCAN+rVV10", "program": "dft", "energy_above_hull_meV_per_atom": 46, "magnetic_order": "none"}, "notes_on_the_results": {"notes": ["Miller's ratio is the powder's d over the cube of the mean linear susceptibility. The run bounds its own numerical error at 0.01 pm/V in an entry of d.", "The remaining notes are on the crystal's structure and ground state.", "At its size, the gap in r²SCAN+rVV10 is typically 20 to 40% too narrow, by our tests, and can be under half the real one."]}, "run_times": {"this_property": ["r²SCAN DFPT Raman tensors and χ⁽²⁾ with their ground state (8 atoms, 4×4×4 k-mesh, 7×7×7 k-mesh for the density and further k-points of its own for the field's response): 23 min on 16 vCPUs (AMD EPYC)."]}}